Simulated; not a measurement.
{"formula": "LaMgPt2Al", "space_group": "I-4m2", "property": "relaxed structure and formation energy", "method": {"name": "r²SCAN", "program": "our DFT code", "known_error": "On alloys and other crystals with few anions or none in our tests, it missed measured formation enthalpies by 0.05 eV per atom and volumes by 1.5% on average. Its competing phases and elements may have used any of our builds. Put on one zero, their energies agreed within 0.13 meV per atom in nine of ten, but about one magnetic run in fifty ended in another state."}, "notes": ["A learned potential took the relaxation's first steps, and DFT finished it. No distortion of lower symmetry was looked for, except any that an order of spins or orbitals brings, so the crystal may be unstable against one.", "The values with spin–orbit coupling rest on a further run, with no atom moved. All the others leave it out. In our tests on six compounds, our DFT code and VASP differed by 0.01 eV per atom on average in the coupling's effect on the formation energy.", "The hull is built from a list of measured and predicted phases of these elements, in the same method. Most of those were relaxed by a learned potential and then loosely by DFT, which in a few left the potential's cell as it was.", "In our tests the cohesive energies of 22 transition metals missed by 0.4 eV per atom on average, and a compound carries its elements' errors in proportion.", "The states at the Fermi level are averaged over about 0.1 eV.", "The formation energy is relative to double hcp La, hcp Mg, fcc Pt and fcc Al.", "Our list of phases has no other structure of this formula, so none was compared."], "structure": {"cell": {"a": 4.143, "c": 11.843}, "sites": [["La", "2a", 0, 0, 0], ["Mg", "2c", 0, 0.5, 0.25], ["Pt", "4e", 0, 0, 0.383], ["Al", "2d", 0, 0.5, 0.75]], "relaxed_in": "r²SCAN", "before_relaxation": {"source": "a calculated one from the Open Quantum Materials Database", "space_group": "I-4m2", "cell": {"a": 4.136, "c": 11.993}, "sites": [["La", "2a", 0, 0, 0], ["Mg", "2c", 0, 0.5, 0.25], ["Pt", "4e", 0, 0, 0.3837], ["Al", "2d", 0, 0.5, 0.75]]}}, "values": {"formation_energy_eV_per_atom": -1.075, "energy_above_hull_meV_per_atom": 15, "cohesive_energy_eV_per_atom": 5.19, "band_gap_eV": 0.0, "states_at_fermi_level_per_eV_per_atom": 0.53, "unenhanced_sommerfeld_coefficient_mJ_per_K2_per_mol_of_atoms": 1.24, "density_g_per_cm3": 9.48, "volume_Å3_per_atom": 20.33, "magnetic_order": "none", "formation_energy_with_spin_orbit_eV_per_atom": -1.052, "band_gap_with_spin_orbit_eV": 0.0, "states_at_fermi_level_with_spin_orbit_per_eV_per_atom": 0.52, "dimensions_of_bonding": 3, "is_polar": false, "nearest_neighbours_Å": {"Mg–Pt": 2.6, "Pt–Al": 2.6, "La–Pt": 3.24}, "neighbours": {"La": "8 Pt at 3.24 Å, 4 Mg at 3.61 Å and 4 Al at 3.61 Å", "Mg": "4 Pt at 2.60 Å, 4 Al at 2.93 Å and 4 La at 3.61 Å", "Pt": "2 Mg at 2.60 Å, 2 Al at 2.60 Å, 1 Pt at 2.77 Å and 4 La at 3.24 Å", "Al": "4 Pt at 2.60 Å, 4 Mg at 2.93 Å and 4 La at 3.61 Å"}, "lowest_mixture_of_other_formulas": [{"formula": "LaPt2Al2", "space_group": "I4/mmm", "share_of_atoms": 0.5, "formation_energy_eV_per_atom": -1.206, "structure_is_from": "Alexandria"}, {"formula": "LaMg2Pt2", "space_group": "I4/mmm", "share_of_atoms": 0.5, "formation_energy_eV_per_atom": -0.973, "structure_is_from": "OQMD"}], "energy_above_that_mixture_meV_per_atom": 15}, "notes_on_the_results": {"notes": ["No lower state came from starting with parallel or opposed spins."]}, "run_times": {"relaxation_and_ground_state": ["The learned potential PET-MAD, first guess at the structure, which DFT may not use (5 atoms): 13 s on 4 vCPUs (AMD EPYC).", "Our DFT code, r²SCAN single point, 8 runs: from 5 s (5 atoms, 288 k-points, light settings) to 22 s (10 atoms, 144 k-points, spin-polarised, light settings) on 4 vCPUs (AMD EPYC), summing to 99 s.", "Our DFT code, r²SCAN single point (10 atoms, 144 k-points, spin-polarised, light settings): 11 s on 16 vCPUs (AMD EPYC).", "Our DFT code, r²SCAN relaxation, 2 runs (5 atoms): 12 s (400 k-points, 5 steps) and 18 s (864 k-points, 4 steps) on 4 vCPUs (AMD EPYC).", "Our DFT code, r²SCAN single point with band energies (5 atoms, 512 k-points, bands at 187 k-points): 20 s on 4 vCPUs (AMD EPYC).", "Our DFT code, r²SCAN single point with density of states (5 atoms, 243 k-points, 1,944-point k-mesh for the density of states): 14 s on 4 vCPUs (AMD EPYC).", "Our DFT code, r²SCAN+SOC single point with density of states (5 atoms, 243 k-points, 1,944-point k-mesh for the density of states): 14 s on 16 vCPUs (AMD EPYC).", "Together these used 18 vCPU-minutes."]}}